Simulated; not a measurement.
{"formula": "KCu3S2", "space_group": "C2/m", "property": "the gap and the moments in a hybrid functional", "method": {"name": "a hybrid functional, starting from the crystal as relaxed in r²SCAN", "program": "dft", "settings": {"hybrid": "B3LYP"}, "run_in": "B3LYP", "as_run": ["The DFT code calculated the crystal as relaxed in r²SCAN, with no atom moved, in B3LYP, which has 20% exact exchange at every range, with parameters fitted to molecules."], "in_general": "Bands and any moments are made self-consistent in the hybrid from the ground state's magnetic order, with atoms held and without spin–orbit coupling. The less a crystal screens, the more exact exchange it needs. In our tests against 125 nonmagnetic solids' measured gaps, HSE06 was mostly nearer where PBE0 gave under 5 eV, which averaged 0.5 too wide. PBE0 was nearer above. Beyond 6.5 eV both fell short. The DFT code gives the levels and the moments, and our own scripts find the band edges among them."}, "notes": ["The DFT code calculated the crystal as relaxed in r²SCAN, with no atom moved, in B3LYP, which has 20% exact exchange at every range, with parameters fitted to molecules."], "structure": {"cell": {"a": 14.52, "b": 3.869, "c": 8.246, "beta": 113.04}, "sites": [["K", "4i", 0.1338, 0, 0.0434], ["Cu", "4i", 0.0649, 0, 0.4115], ["Cu", "4i", 0.31, 0, 0.5799], ["Cu", "4i", 0.4061, 0, 0.3614], ["S", "4i", 0.1935, 0, 0.691], ["S", "4i", 0.4774, 0, 0.7589]], "relaxed_in": "r²SCAN", "starting_structure": "a measured one from the Crystallography Open Database"}, "values": {"band_gap_by_B3LYP_in_eV": 1.89}, "notes_on_the_results": {"notes": ["Band gap (B3LYP): 1.89 eV, indirect, from the zone-boundary point k = (1, 0, −0.5) to Γ. The least direct gap is 1.97 eV, at Γ. r²SCAN's own gap is 0.77 eV, and its least direct gap is 0.85 eV. Here k is in the reciprocal axes of the conventional cell."]}, "run_times": {"this_calculation": ["B3LYP single point (12 atoms, 80 k-points): 27 s on 16 vCPUs (AMD EPYC).", "B3LYP single point with band energies (12 atoms, 80 k-points, bands at 3 k-points): 49 s on 16 vCPUs (AMD EPYC).", "Together these used 20 vCPU-minutes."]}}